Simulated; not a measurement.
{"formula": "Sc2Ta4Zn3C3", "space_group": "C2/c", "property": "Bader charges", "method": {"name": "r²SCAN, with Bader's analysis of the density", "program": "our DFT code", "known_error": "In our tests on over 100 crystals, our DFT code's and VASP's mean charges of an element differed by 0.01 e in the median, and by about 0.3 e at most, in perchlorates, where our DFT code's match a calculation with all the electrons."}, "notes": ["A Bader charge is not an oxidation state: in a salt it's usually smaller, and in an alloy it also counts how the atoms share the space.", "Our own script averages the atoms' charges, and gives any maximum of the density on a bond between two like atoms of a non-metal or metalloid to those atoms.", "Electrons between the atoms, as in an electride, count as an atom's unless the density has a maximum there.", "The values leave out spin–orbit coupling."], "values": {"mean_charges_e": {"Sc": 1.62, "Ta": 1.28, "Zn": -0.76, "C": -2.03}, "mean_basin_volumes_Å3": {"Sc": 11.2, "Ta": 14.7, "Zn": 20.0, "C": 12.4}}, "structure": {"cell": {"a": 9.482, "b": 5.474, "c": 14.144, "beta": 103.28}, "sites": [["Sc", "8f", 0.044, 0.0801, 0.8951], ["Ta", "8f", 0.1107, 0.4075, 0.0824], ["Ta", "8f", 0.2264, 0.4201, 0.4176], ["Zn", "4e", 0, 0.4397, 0.25], ["Zn", "8f", 0.2376, 0.1518, 0.2515], ["C", "4c", 0.25, 0.25, 0], ["C", "8f", 0.0844, 0.253, 0.5001]], "relaxed_in": "r²SCAN", "starting_structure": "a calculated one from the Open Quantum Materials Database"}, "ground_state": {"method": "r²SCAN", "program": "our DFT code", "energy_above_hull_meV_per_atom": 39, "magnetic_order": "none"}, "run_times": {"this_property": ["Our DFT code, r²SCAN single point with Bader charges (24 atoms, 243 k-points): 68 s on 16 vCPUs (Intel Xeon)."]}}